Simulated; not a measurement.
{"formula": "Sc5Ge3", "space_group": "P6_3/mcm", "property": "vacancy", "of": {"defect": "Ge vacancy", "charge": 0}, "method": {"name": "r²SCAN supercell, relaxed in a fixed cell", "program": "dft", "known_error": "In 25 pure metals the vacancy's energy was 0.3 eV from the measured one on average and up to 1.1 eV off; no alloy or metallic compound was checked, and of magnetic compounds only two oxides, whose O vacancies were 0.3 and 0.9 eV too high."}, "notes": ["It is in a supercell of 48 atoms that repeats every 9.9 Å.", "In the compound the chemical potential of Ge is at most its element's, and wherever it is lower, the vacancy costs less by as much."], "caution": "Some of these results are doubtful; see the notes after them.", "values": {"formation_energy_with_its_atom_put_in_its_element_eV": 3.66, "the_same_with_no_atom_moved_eV": 3.76, "element_as": "Ge (space group Fd-3m)", "change_of_net_moment_muB": null}, "structure": {"cell": {"a": 7.936, "c": 5.902}, "sites": [["Sc", "4d", "1/3", "2/3", 0], ["Sc", "6g", 0.2412, 0, 0.25], ["Ge", "6g", 0.6072, 0, 0.25]], "relaxed_in": "r²SCAN", "starting_structure": "a calculated one from the Materials Project"}, "ground_state": {"method": "r²SCAN", "program": "dft", "energy_above_hull_meV_per_atom": 0, "magnetic_order": "none"}, "notes_on_the_results": {"notes": ["Relaxing moves the nearest atoms: 9 Sc by between 0.04 Å inwards and 0.12 Å outwards.", "A learned potential (PET-OMat) gave DFT its first guess, and found no other low minimum by pushing the atoms around this vacancy.", "It came out with a moment of 2.7 μB, which isn't settled, since r²SCAN gives false moments to some non-magnetic metals."]}, "run_times": {"this_property": ["The learned potential PET-OMat, relaxations of a supercell with a vacancy (47 atoms, 1 defect position): 19 s on 16 vCPUs (Intel Xeon).", "r²SCAN relaxation in a fixed cell, 3 runs (3×3×3 k-mesh): from 5.0 min (48 atoms, 4 steps) to 11 min (47 atoms, spin-polarised, 3 steps) on 16 vCPUs, summing to 24 min.", "r²SCAN single point, 5 runs: from 2.6 min (16 atoms, 525 k-points) to 20 min (47 atoms, 175 k-points, spin-polarised) on 16 vCPUs, summing to 43 min.", "r²SCAN single point (16 atoms, 81 k-points): 22 s on 4 vCPUs (Intel Xeon).", "Together these used 18 vCPU-hours.", "Its runs, timed or not, include those on the perfect crystal, but not any shared ones behind its element's energy."]}}